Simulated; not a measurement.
{"formula": "Pr5Si2O8(SeO3)3F", "space_group": "P-1", "property": "point defect", "of": {"defect": "F vacancy"}, "method": {"name": "HSE06 supercell at one k-point, with the atoms held where r²SCAN left them after a search in PBEsol, and corrected for its size", "program": "VASP 6.6.1, with our DFT code for the band gap and the permittivities, and pydefect 0.10.1 for the correction", "known_error": "Seven anion vacancies' levels were 0.5 eV from measured ones on average."}, "notes": ["Charges from +1 to −3 were calculated, in a supercell of 112 atoms whose images lie 9.9 Å apart. There, at one mean-value k-point, away from Γ, VASP relaxed eleven defect structures with PBEsol, and then, with r²SCAN, the best at each charge that the defect held. A relaxation stops, often at its first step in the second functional, once it is predicted to gain under 4 meV more in the first or 8 meV in the second, and that gain is counted. One that runs out of steps may have up to 50 meV left. The size correction (after Kumagai and Oba) uses a static permittivity of 10.9 to 17.3 by axis.", "A charge more negative than −1 would be unusual for this defect, and isn't counted.", "Only the nearest neighbours are listed, so longer bonds may be left out.", "The remaining notes are on the crystal's structure and ground state.", "Pr is calculated as trivalent, with its 4f electrons held in the core, so their moment and levels are left out. Its PAW file is pslibrary's, regenerated with an added f projector that was set by agreement with VASP.", "Pr's filled 4f level can really lie above the anions' bands, and narrow the gap greatly.", "The gap in r²SCAN is usually too narrow, unless a real 4f level lies inside it."], "caution": "Some of these results are doubtful; see the notes after them.", "structure": {"cell": {"a": 7.059, "b": 9.865, "c": 12.927, "alpha": 70.55, "beta": 76.87, "gamma": 69.47}, "sites": [["Pr", "2i", 0.0951, 0.1365, 0.3961], ["Pr", "2i", 0.298, 0.9738, 0.7365], ["Pr", "2i", 0.2983, 0.4185, 0.6228], ["Pr", "2i", 0.3107, 0.9197, 0.1441], ["Pr", "2i", 0.3524, 0.4701, 0.2605], ["Si", "2i", 0.1183, 0.7229, 0.3832], ["Si", "2i", 0.4779, 0.7941, 0.5287], ["Se", "2i", 0.0836, 0.6273, 0.8386], ["Se", "2i", 0.0869, 0.226, 0.8924], ["Se", "2i", 0.464, 0.2932, 0.0264], ["O", "2i", 0.0214, 0.9053, 0.3448], ["O", "2i", 0.0227, 0.0852, 0.8733], ["O", "2i", 0.0296, 0.6277, 0.3326], ["O", "2i", 0.0896, 0.6615, 0.5178], ["O", "2i", 0.0944, 0.8019, 0.7617], ["O", "2i", 0.0961, 0.3772, 0.2289], ["O", "2i", 0.143, 0.1614, 0.0221], ["O", "2i", 0.2456, 0.905, 0.526], ["O", "2i", 0.293, 0.5151, 0.78], ["O", "2i", 0.3224, 0.1947, 0.8112], ["O", "2i", 0.3542, 0.6904, 0.3185], ["O", "2i", 0.3626, 0.6732, 0.0881], ["O", "2i", 0.3778, 0.1703, 0.587], ["O", "2i", 0.4284, 0.1968, 0.3692], ["O", "2i", 0.4388, 0.692, 0.8711], ["O", "2i", 0.4537, 0.8987, 0.9499], ["O", "2i", 0.4916, 0.3879, 0.4418], ["F", "2i", 0.3468, 0.0482, 0.2565]], "relaxed_in": "r²SCAN", "starting_structure": "a calculated one from the Materials Project"}, "values": {"host_band_gap_eV": 5.58, "stable_charges": null, "transition_levels": [{"charges": "+1/-1", "above_valence_band_eV": null, "below_conduction_band_eV": null}]}, "ground_state": {"method": "r²SCAN", "program": "our DFT code", "energy_above_hull_meV_per_atom": 0, "magnetic_order_without_4f_moments": "none"}, "notes_on_the_results": {"notes": ["VASP then ran HSE06 on five of the defect's structures and on the perfect cell, with the atoms held. Those are the states that were stable in r²SCAN or might become so, and the hybrid hasn't tested any other charge. The valence-band top is the perfect cell's highest level, moved by r²SCAN's step from its k-point to the true top, and the gap of 5.6 eV is HSE06's by our DFT code. The 4f electrons of Pr are held in the core, so any band edge, level or trapping that they would bring is left out.", "The study in r²SCAN has these doubts. At a charge of −1, but for the move of the conduction-band bottom to HSE06's, electrons are bound hardly more deeply than in the perfect crystal, if at all, and may lie on the host. So that charge isn't counted. At a charge of −3, but for the move of the conduction-band bottom to HSE06's, electrons are bound hardly more deeply than in the perfect crystal, if at all, and may lie on the host. So that charge isn't counted. Whether a charge more negative than +1 is stable isn't known, since that turns on an energy that this method can't give. The hybrid ran only on its structures, so a level beside a charge of −1 and −3 isn't settled here either.", "As the Fermi level rises through the gap, the defect's charge seems to go from +1 to −1, then −3. (+1/−1) isn't settled, and came out 3.74 eV above the valence-band top and 1.84 eV below the conduction-band bottom. It takes more than one electron at once (negative U), and there the charge 0 lies 0.62 eV higher. (−1/−3) isn't settled, and came out 4.07 eV above the valence-band top and 1.51 eV below the conduction-band bottom. It takes more than one electron at once (negative U), and there the charge −2 lies 0.50 eV higher.", "Counting from the valence-band top, the study from r²SCAN's energies, in the same gap, has (+1/−1) at 3.68 eV; (−1/−3) at 3.99 eV. Not all of that study's levels are settled.", "At a charge of +1, its 3 nearest Pr (at first 2.33 to 2.46 Å away) move by up to 0.2 Å outwards, and its 2 nearest O (at first 2.65 to 2.69 Å away) move by 0.1 to 0.8 Å inwards. At a charge of −1, its 3 nearest Pr (at first 2.33 to 2.46 Å away) move by up to 0.2 Å outwards and 0.1 Å inwards, and its 2 nearest O (at first 2.65 to 2.69 Å away) move by 0.1 to 0.6 Å inwards. At a charge of −3, one Se atom nearby moves 1.0 Å, and then has 1 O at 1.83 Å.", "At a charge of −3, HSE06 leaves a force of 0.9 eV/Å, net of any in the perfect cell, on an atom, so that state might gain up to some tenths of an eV by relaxing.", "At a charge of −3 the defect has more electrons than its kind usually holds. The extra electrons may be trapped on the host's atoms beside it, and no run shows whether they would be lower if trapped far away.", "HSE06 often makes so wide a gap too narrow, by a few tenths of an eV or, in the widest, by over 2 eV, so levels may lie further from one edge or both than is given, and one just inside the true gap may be missed."]}, "run_times": {"this_property": ["Our DFT code, r²SCAN single point (56 atoms, 18 k-points): 17 s on 16 vCPUs (AMD EPYC).", "Our DFT code, HSE06 single point with band energies (56 atoms, 8 k-points, bands at 5 k-points): 8.6 min on 32 vCPUs (AMD EPYC).", "Our DFT code, r²SCAN single point with band energies (56 atoms, 24 k-points, bands at 4 k-points): 16 s on 16 vCPUs (AMD EPYC).", "Our DFT code, r²SCAN DFPT Γ-point phonons, permittivity and Born charges with their ground state (56 atoms, 18 k-points, 32-point k-mesh for the field's response in a reduced basis): 3.9 h on 16 vCPUs (AMD EPYC).", "pydefect, finite-size charge corrections, 16 runs: 2 to 3 s each on 4 vCPUs, summing to 36 s.", "Its runs, timed or not, include those on the perfect crystal, and the semilocal search for the defect's structures."]}}